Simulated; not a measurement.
{"formula": "Li3VF6", "space_group": "Pna2_1", "property": "magnetic ground state among collinear orders", "method": {"name": "r²SCAN+U (U = 1 eV on V)", "program": "dft", "known_error": "On oxides and halides with a U in our tests, it told rightly whether a magnet has a net moment or is an antiferromagnet in 158 of 184, missed measured ordered moments by 0.3 μB on average, and gave an order to 10 of 11 that really have none. Its competing phases and elements may have used one too. Put on one zero, their energies agreed within 0.13 meV per atom in nine of ten, but about one magnetic run in fifty ended in another state."}, "notes": ["The moments are spins alone, and a site's is that within a sphere whose radius is about 0.4 of its atom's shortest bond.", "In our tests on five chlorides and bromides, the gap in r²SCAN with a U was up to 1.5 eV too narrow. We have tested no fluoride, whose gap may be several eV too narrow."], "caution": "Some of these results are doubtful; see the notes after them.", "structure": {"cell": {"a": 9.477, "b": 8.46, "c": 5.01}, "sites": [["Li", "4a", 0.1014, 0.0559, 0], ["Li", "4a", 0.1246, 0.6351, 0.4931], ["Li", "4a", 0.1496, 0.4473, 0.9959], ["V", "4a", 0.1288, 0.2593, 0.498], ["F", "4a", 0.0097, 0.4191, 0.6779], ["F", "4a", 0.0202, 0.0918, 0.6519], ["F", "4a", 0.0221, 0.2555, 0.1669], ["F", "4a", 0.2311, 0.4389, 0.3495], ["F", "4a", 0.241, 0.2639, 0.82], ["F", "4a", 0.2505, 0.1072, 0.3135]], "relaxed_in": "r²SCAN+U (U = 1 eV on V)", "starting_structure": "a calculated one from the Materials Cloud three-dimensional crystals database, as copied in the data set Massive Atomic Diversity"}, "values": {"magnetic_order": "ferromagnetic", "kind_of_order_is_decided_in_this_method": false, "net_moment_μB_per_formula_unit": 2.0, "magnetisation_T": 0.23, "site_moments_μB": {"V": 1.53}, "list_of_orders": [{"order": "spins opposed in half of the V–V pairs at 4.74 Å, all at 5.01 Å and half at 5.37 Å", "energy_meV_per_magnetic_atom": -0.1}, {"order": "spins opposed in all of the V–V pairs at 4.74 Å, all at 5.01 Å and half at 5.37 Å", "energy_meV_per_magnetic_atom": -0.1}, {"order": "spins opposed in none of the V–V pairs at 4.74 Å, all at 5.01 Å and half at 5.37 Å", "energy_meV_per_magnetic_atom": -0.1}, {"order": "spins opposed in none of the V–V pairs at 4.74 Å, none at 5.01 Å and all at 5.37 Å", "energy_meV_per_magnetic_atom": -0.1}, {"order": "parallel spins", "energy_meV_per_magnetic_atom": 0}]}, "ground_state": {"method": "r²SCAN+U", "program": "dft", "energy_above_hull_meV_per_atom": 0}, "notes_on_the_results": {"notes": ["By their coarse meshes of k-points, the list's energies can be several meV off.", "The lowest orders that were compared lie within 1 meV per magnetic atom of each other, so in this method the crystal would order only below about 10 K, if at all, unless other pairs of spins couple more strongly.", "The magnetic order is undecided, since the lowest states are too close to rank with confidence. One of them has opposed spins and no net moment, and the values are for another.", "No state is clearly lower than this one, of those found from 13 collinear starts. The list's distances and energies, per V, are from rougher runs with fewer k-points, on the structure relaxed from parallel spins. With the two compared states relaxed and with the full k-points, the lowest of them lies 0.1 meV per V below this state, which is too little to count. The gap depends on the order: in r²SCAN+U and on the same k-points, another state, with opposed spins and no net moment, has a gap that is 0.06 eV wider. The list leaves out further states, from −0.1 up.", "The electrons with a U may settle in several states, and this is the lowest that a search found in this cell."]}}